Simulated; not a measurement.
{"formula": "Sr2ScSnO6", "space_group": "Fm-3m", "property": "plasma frequency and Fermi velocity", "method": {"name": "r²SCAN", "program": "The DFT code and BoltzTraP2 26.3.1", "known_error": "In our tests on 28 metals, its plasma frequencies missed the measured ones by 13% in the median and were mostly too high, most of all in the magnets Fe and FeSn, at 1.7 and 2.6 times the measured."}, "notes": ["BoltzTraP2 interpolated the bands from 72 irreducible k-points. The sums over the Fermi surface are at 300 K, without spin–orbit coupling. The plasma frequency is Drude's, unscreened. All electrons are taken to have one mean free path λ, which isn't calculated. Correlations that make electrons heavier are left out.", "These are the figures of the magnetic order that is given, and can change much with that order.", "The remaining notes are on the crystal's structure and ground state.", "r²SCAN can give a metal moments that are too large, or that the real one lacks, and can choose the wrong order."], "caution": "The crystal's structure or ground state is in some doubt; see the notes after the results.", "structure": {"cell": {"a": 8.17}, "sites": [["Sr", "8c", 0.25, 0.25, 0.25], ["Sc", "4a", 0, 0, 0], ["Sn", "4b", 0.5, 0.5, 0.5], ["O", "24e", 0.2518, 0, 0]], "relaxed_in": "r²SCAN", "starting_structure": "a calculated one from the Alexandria database"}, "values": {"plasma_frequency_eV": 1.87, "rms_fermi_velocity_1e5_m_per_s": 1.97, "resistivity_times_mean_free_path_1e-16_ohm_m2": 31.1, "spin_polarisation_of_current_percent": -100}, "ground_state": {"method": "r²SCAN", "program": "dft", "energy_above_hull_meV_per_atom": 78, "magnetic_order": "ferromagnetic"}, "notes_on_the_results": {"notes": ["The mean plasma frequency is 0.07 eV for the majority spin and 1.87 eV for the minority spin, which add in squares. In these sums the two spins have 0.00 and 0.47 states per eV and atom. With one relaxation time, the current's spin polarisation is 100%, in favour of the minority spin.", "The remaining notes are on the crystal's structure and ground state.", "The crystal's carriers and moments are those of holes in its anions' p bands. A functional without exact exchange spreads such holes too far, and so can a hybrid on the same symmetric structure. A real crystal would probably trap them, on single anions or in bonds between two, and not be a magnetic metal."]}, "run_times": {"this_property": ["r²SCAN single point with band energies (10 atoms, 9×9×9 k-mesh, bands at 29 k-points, spin-polarised): 10 s on 4 vCPUs (AMD EPYC).", "r²SCAN single point with band energies, 2 runs (10 atoms, 9×9×9 k-mesh, spin-polarised): 13 s (bands at 320 k-points) and 15 s (bands at 72 k-points) on 16 vCPUs.", "BoltzTraP2, band interpolation and Boltzmann transport, 2 runs (10 atoms): 6 s (10 bands, 29 irreducible k-points) and 7 s (9 bands, 72 irreducible k-points) on 4 vCPUs (AMD EPYC).", "Together these used 9.0 vCPU-minutes."]}}